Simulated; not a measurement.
{"formula": "C2H18N8O8P2", "space_group": "P-1", "property": "orbital make-up of the electronic states", "method": {"name": "r²SCAN+rVV10, with Löwdin's projections of the states", "program": "our DFT code", "known_error": "In our tests on 61 crystals, our DFT code and VASP agreed within 0.05 eV on a centre and 1 point on a share nine times in ten, but another choice of orbitals often changes a share by 10 to 60% of itself, and typically moves a centre by 0.1 eV, or by 0.3 for an early metal's d and 0.7 for a metal's p."}, "notes": ["Our DFT code projects the states on free atoms' orbitals, made orthogonal by Löwdin's method, and our own script averages over energy, so counts and shares are approximate.", "A shell's centre is the mean energy of the middle 80% of its filled states, over all its element's atoms, and its marks are the means around their 10% and 90% points. Its count includes its share of the bonds, so a formally empty shell has one too.", "What a shell has below the lowest energy that is counted, as in the 2s bands of N, O and F, is left out, so its count can be short.", "Energies are from the valence-band top, and states are counted down to −12 eV. A shell may have gaps between its marks, so its centre is a mean and needn't be a level. Weight in a distant band can pull a mark far out, and the centre too.", "The shares of the highest filled and the lowest empty state are means over any states that are degenerate with them. Those within 0.3 eV can differ, since a flatter band nearby can outweigh that state.", "The remaining notes are on the crystal's structure and ground state.", "The gap in r²SCAN+rVV10 is typically 20 to 30% too narrow, by our tests."], "caution": "Some of these results are doubtful; see the notes after them.", "values": {"filled_shells": {"C 2p": {"electrons_per_atom": 1.8, "centre_eV": -6.16, "lower_mark_eV": -8.9, "upper_mark_eV": -4.2}, "H 1s": {"electrons_per_atom": 0.5, "centre_eV": -7.47, "lower_mark_eV": -10.0, "upper_mark_eV": -4.3}, "P 3p": {"electrons_per_atom": 1.1, "centre_eV": -5.64, "lower_mark_eV": -8.4, "upper_mark_eV": -3.1}, "O 2p": {"electrons_per_atom": 5.0, "centre_eV": -3.42, "lower_mark_eV": -7.8, "upper_mark_eV": -1.1}, "N 2p": {"electrons_per_atom": 4.0, "centre_eV": -4.85, "lower_mark_eV": -9.3, "upper_mark_eV": -0.5}}, "shares_within_0.3_eV_of_the_valence_band_top_percent": {"N 2p": 90, "H 1s": 4, "O 2p": 3, "the rest": 2}, "shares_within_0.3_eV_of_the_conduction_band_bottom_percent": {"C 2p": 25, "N 2p": 23, "H 1s": 22, "O 2p": 1, "P 3p": 1, "the rest": 29}, "shares_of_the_highest_filled_state_percent": {"N 2p": 90, "H 1s": 4, "O 2p": 4, "the rest": 2}, "shares_of_the_lowest_empty_state_percent": {"H 1s": 48, "N 2p": 4, "O 2p": 1, "the rest": 47}}, "structure": {"cell": {"a": 6.736, "b": 6.649, "c": 7.363, "alpha": 84.74, "beta": 80.24, "gamma": 81.77}, "sites": [["C", "2i", 0.0567, 0.2425, 0.4457], ["H", "1a", 0, 0, 0], ["H", "1d", 0.5, 0, 0], ["H", "2i", 0.0752, 0.2329, 0.7211], ["H", "2i", 0.0888, 0.2382, 0.1655], ["H", "2i", 0.22, 0.7055, 0.6319], ["H", "2i", 0.221, 0.7159, 0.3945], ["H", "2i", 0.3142, 0.2156, 0.26], ["H", "2i", 0.4119, 0.3314, 0.6163], ["H", "2i", 0.4132, 0.086, 0.6369], ["H", "2i", 0.444, 0.488, 0.8447], ["P", "2i", 0.2874, 0.7487, 0.9995], ["O", "2i", 0.0572, 0.8239, 0.0336], ["O", "2i", 0.3086, 0.5829, 0.8544], ["O", "2i", 0.3624, 0.6537, 0.1741], ["O", "2i", 0.4071, 0.9213, 0.9067], ["N", "2i", 0.1536, 0.2425, 0.5897], ["N", "2i", 0.1608, 0.2318, 0.2765], ["N", "2i", 0.1454, 0.7494, 0.5231], ["N", "2i", 0.3668, 0.2147, 0.5606]], "relaxed_in": "r²SCAN+rVV10", "starting_structure": "a calculated one from the Materials Project"}, "ground_state": {"method": "r²SCAN+rVV10", "program": "our DFT code", "energy_above_hull_meV_per_atom": 96, "magnetic_order": "none"}, "notes_on_the_results": {"notes": ["The rest of the states lies in shells that aren't named, such as most elements' outer s, or in no orbital, as between the atoms. At the lowest empty state it is so large that the named shells are a poor description."]}, "run_times": {"this_property": ["Our DFT code, r²SCAN+rVV10 single point with density of states (38 atoms, 4×4×4 k-mesh, 648-point k-mesh for the density of states): 67 s on 16 vCPUs (AMD EPYC)."]}}